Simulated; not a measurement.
{"material": "amorphous Si₀.₆Zr₀.₄O₁.₂₂N₀.₅₂ on 4H-SiC", "family": "amorphous insulators on GaN and silicon carbide", "design": {"channel": "4H-SiC", "host": "Si", "guest": "Zr", "share": 0.4, "nitrogen": 0.3}, "what": "one periodic stack of amorphous Si₀.₆Zr₀.₄O₁.₂₂N₀.₅₂ and 4H-SiC(0001), with two interfaces", "formula": "Zr16C120H24N24O56Si144", "method": "Quenched from the melt with the learned potential PET-MAD, and partly relaxed in r²SCAN with the channel's inner planes held. The barriers use this stack's line-up, HSE06 edges for the channel, and dielectric-dependent PBE0 edges for the vibrating glass. The channel is two mirrored halves, whose backs are capped with hydrogen and face each other across a gap.", "check_against_measurements": {"summary": "Barriers for holes were compared with 18 photoemission values from three groups, mostly of simple oxides on GaN. A change of insulator within one group's values was 0.63 eV off, against 1.03 eV for predicting no change, but among the metal oxides alone it was hardly better than predicting no change. Barriers for electrons failed the same check (1.6 eV off, no better than no change), and oxynitrides, the interface's own dipole and the other properties are unchecked.", "properties": {"barrier for holes": {"bar": "missed, with an error in a change of 0.63 eV, where 0.5 was allowed and predicting no change gives 1.03", "least_change_taken_as_resolved": "0.65 eV"}}, "failed": {"barrier for electrons": "an error in a change of 1.63 eV, against a bar of 0.50 and 1.60 for predicting no change"}}, "caveats": ["The hybrid's gaps of these glasses can miss those of real films by about 2 eV either way. Silica's is 9.9 eV against a measured 8.9 (Afanas'ev and Stesmans, 2000), and MgO's barriers on GaN are 2.3 eV for holes and 0.1 for electrons, against a measured 1.2 and 2.8 (Supardan and colleagues, 2019)."], "caution": "Some of these results are doubtful; see the notes after them.", "against_photoemission": "This very pair wasn't compared. In the check's SiO₂ on 4H-SiC, the insulator's conduction edge over the channel's valence edge is 0.13 eV above one group's measured value, and the barrier for holes is 0.88 eV above one group's measured value. Nitrogen moves the valence edge, and this design may miss by another amount.", "quench_ps": 13.8, "barriers_ev": {"electrons": 1.244, "holes": 0.926}, "r2scan_gap_at_one_k_point_ev": 1.901, "largest_force_left_ev_angstrom": 0.1, "structure_from_learned_potential": {"lattice_angstrom": [[9.228, 5.328, 0.0], [-9.228, 5.328, 0.0], [0.0, 0.0, 46.084]], "sites_fractional": [["Si", 0.9981, 0.5063, 0.596], ["Si", 0.1727, 0.8379, 0.5943], ["Si", 0.004, 0.0071, 0.5926], ["Si", 0.1695, 0.3411, 0.5935], ["Si", 0.3365, 0.6715, 0.5955], ["Si", 0.3344, 0.1719, 0.5933], ["Si", 0.4998, 0.5068, 0.5927], ["Si", 0.6734, 0.8403, 0.5952], ["Si", 0.5057, 0.0046, 0.5949], ["Si", 0.6631, 0.3419, 0.5976], ["Si", 0.8399, 0.6777, 0.5972], ["Si", 0.8333, 0.1703, 0.5939], ["C", 0.168, 0.6683, 0.5815], ["C", 0.339, 0.0054, 0.5813], ["C", 0.1691, 0.1732, 0.5804], ["C", 0.3341, 0.5067, 0.58], ["C", 0.5044, 0.8379, 0.5816], ["C", 0.5006, 0.3387, 0.581], ["C", 0.6722, 0.6738, 0.5818], ["C", 0.8354, 0.0052, 0.58], ["C", 0.667, 0.1751, 0.5822], ["C", 0.8313, 0.5059, 0.5829], ["C", 0.0051, 0.8385, 0.5811], ["C", 0.9995, 0.3388, 0.582], ["Si", 0.1666, 0.6664, 0.5404], ["Si", 0.3346, 0.0007, 0.54], ["Si", 0.1671, 0.1678, 0.5395], ["Si", 0.3332, 0.5014, 0.5396], ["Si", 0.5009, 0.834, 0.5402], ["Si", 0.5007, 0.3341, 0.54], ["Si", 0.6684, 0.6685, 0.5404], ["Si", 0.8331, 0.0004, 0.5395], ["Si", 0.6663, 0.1685, 0.5405], ["Si", 0.8324, 0.5011, 0.541], ["Si", 0.0004, 0.8333, 0.5401], ["Si", 0.9997, 0.3345, 0.5403], ["C", 0.1667, 0.5, 0.5265], ["C", 0.3333, 0.8333, 0.5265], ["C", 0.1667, 1.0, 0.5265], ["C", 0.3333, 0.3333, 0.5265], ["C", 0.5, 0.6667, 0.5265], ["C", 0.5, 0.1667, 0.5265], ["C", 0.6667, 0.5, 0.5265], ["C", 0.8333, 0.8333, 0.5265], ["C", 0.6667, 1.0, 0.5265], ["C", 0.8333, 0.3333, 0.5265], ["C", 0.0, 0.6667, 0.5265], ["C", 0.0, 0.1667, 0.5265], ["Si", 0.1667, 0.5, 0.4854], ["Si", 0.3333, 0.8333, 0.4854], ["Si", 0.1667, 1.0, 0.4854], ["Si", 0.3333, 0.3333, 0.4854], ["Si", 0.5, 0.6667, 0.4854], ["Si", 0.5, 0.1667, 0.4854], ["Si", 0.6667, 0.5, 0.4854], ["Si", 0.8333, 0.8333, 0.4854], ["Si", 0.6667, 1.0, 0.4854], ["Si", 0.8333, 0.3333, 0.4854], ["Si", 0.0, 0.6667, 0.4854], ["Si", 0.0, 0.1667, 0.4854], ["C", 0.1667, 0.6667, 0.4717], ["C", 0.3333, 0.0, 0.4717], ["C", 0.1667, 0.1667, 0.4717], ["C", 0.3333, 0.5, 0.4717], ["C", 0.5, 0.8333, 0.4717], ["C", 0.5, 0.3333, 0.4717], ["C", 0.6667, 0.6667, 0.4717], ["C", 0.8333, 0.0, 0.4717], ["C", 0.6667, 0.1667, 0.4717], ["C", 0.8333, 0.5, 0.4717], ["C", 0.0, 0.8333, 0.4717], ["C", 0.0, 0.3333, 0.4717], ["Si", 0.1667, 0.6667, 0.4307], ["Si", 0.3333, 0.0, 0.4307], ["Si", 0.1667, 0.1667, 0.4307], ["Si", 0.3333, 0.5, 0.4307], ["Si", 0.5, 0.8333, 0.4307], ["Si", 0.5, 0.3333, 0.4307], ["Si", 0.6667, 0.6667, 0.4307], ["Si", 0.8333, 0.0, 0.4307], ["Si", 0.6667, 0.1667, 0.4307], ["Si", 0.8333, 0.5, 0.4307], ["Si", 0.0, 0.8333, 0.4307], ["Si", 0.0, 0.3333, 0.4307], ["C", 1.0, 0.5, 0.4172], ["C", 0.1667, 0.8333, 0.4172], ["C", 0.0, 0.0, 0.4172], ["C", 0.1667, 0.3333, 0.4172], ["C", 0.3333, 0.6667, 0.4172], ["C", 0.3333, 0.1667, 0.4172], ["C", 0.5, 0.5, 0.4172], ["C", 0.6667, 0.8333, 0.4172], ["C", 0.5, 1.0, 0.4172], ["C", 0.6667, 0.3333, 0.4172], ["C", 0.8333, 0.6667, 0.4172], ["C", 0.8333, 0.1667, 0.4172], ["Si", 1.0, 0.5, 0.3761], ["Si", 0.1667, 0.8333, 0.3761], ["Si", 0.0, 0.0, 0.3761], ["Si", 0.1667, 0.3333, 0.3761], ["Si", 0.3333, 0.6667, 0.3761], ["Si", 0.3333, 0.1667, 0.3761], ["Si", 0.5, 0.5, 0.3761], ["Si", 0.6667, 0.8333, 0.3761], ["Si", 0.5, 1.0, 0.3761], ["Si", 0.6667, 0.3333, 0.3761], ["Si", 0.8333, 0.6667, 0.3761], ["Si", 0.8333, 0.1667, 0.3761], ["C", 0.1667, 0.6667, 0.3624], ["C", 0.3333, 0.0, 0.3624], ["C", 0.1667, 0.1667, 0.3624], ["C", 0.3333, 0.5, 0.3624], ["C", 0.5, 0.8333, 0.3624], ["C", 0.5, 0.3333, 0.3624], ["C", 0.6667, 0.6667, 0.3624], ["C", 0.8333, 0.0, 0.3624], ["C", 0.6667, 0.1667, 0.3624], ["C", 0.8333, 0.5, 0.3624], ["C", 0.0, 0.8333, 0.3624], ["C", 0.0, 0.3333, 0.3624], ["H", 0.1667, 0.6667, 0.3392], ["H", 0.3333, 0.0, 0.3392], ["H", 0.1667, 0.1667, 0.3392], ["H", 0.3333, 0.5, 0.3392], ["H", 0.5, 0.8333, 0.3392], ["H", 0.5, 0.3333, 0.3392], ["H", 0.6667, 0.6667, 0.3392], ["H", 0.8333, 0.0, 0.3392], ["H", 0.6667, 0.1667, 0.3392], ["H", 0.8333, 0.5, 0.3392], ["H", 0.0, 0.8333, 0.3392], ["H", 0.0, 0.3333, 0.3392], ["Si", 0.003, 0.5005, 0.0013], ["Si", 0.1601, 0.8315, 0.999], ["Si", 0.9948, 0.0002, 0.9998], ["Si", 0.1702, 0.3368, 0.999], ["Si", 0.3343, 0.6696, 0.0016], ["Si", 0.3322, 0.1725, 0.0027], ["Si", 0.5004, 0.5021, 0.0017], ["Si", 0.6678, 0.8407, 0.9991], ["Si", 0.4982, 0.0008, 0.9988], ["Si", 0.6657, 0.3364, 0.9981], ["Si", 0.8315, 0.6651, 0.998], ["Si", 0.8357, 0.1693, 0.0003], ["C", 0.1679, 0.6703, 0.0143], ["C", 0.331, 0.0018, 0.0124], ["C", 0.1632, 0.1679, 0.0133], ["C", 0.3336, 0.5018, 0.0143], ["C", 0.5, 0.8362, 0.0133], ["C", 0.5013, 0.3359, 0.0145], ["C", 0.6674, 0.6705, 0.0122], ["C", 0.8324, 0.0021, 0.0146], ["C", 0.6659, 0.1688, 0.0118], ["C", 0.8335, 0.5004, 0.0128], ["C", 0.9957, 0.8333, 0.0128], ["C", 0.0031, 0.3339, 0.0137], ["Si", 0.1669, 0.6677, 0.055], ["Si", 0.3329, 0.9999, 0.0543], ["Si", 0.1653, 0.167, 0.0548], ["Si", 0.333, 0.5, 0.0551], ["Si", 0.5003, 0.8341, 0.0546], ["Si", 0.5008, 0.3339, 0.0552], ["Si", 0.6674, 0.6678, 0.0542], ["Si", 0.8331, 0.0001, 0.0549], ["Si", 0.6665, 0.1672, 0.0539], ["Si", 0.8331, 0.5, 0.0542], ["Si", 0.9988, 0.8329, 0.0542], ["Si", 0.0008, 0.3331, 0.0547], ["C", 0.1667, 0.5, 0.0682], ["C", 0.3333, 0.8333, 0.0682], ["C", 0.1667, 1.0, 0.0682], ["C", 0.3333, 0.3333, 0.0682], ["C", 0.5, 0.6667, 0.0682], ["C", 0.5, 0.1667, 0.0682], ["C", 0.6667, 0.5, 0.0682], ["C", 0.8333, 0.8333, 0.0682], ["C", 0.6667, 1.0, 0.0682], ["C", 0.8333, 0.3333, 0.0682], ["C", 0.0, 0.6667, 0.0682], ["C", 0.0, 0.1667, 0.0682], ["Si", 0.1667, 0.5, 0.1093], ["Si", 0.3333, 0.8333, 0.1093], ["Si", 0.1667, 1.0, 0.1093], ["Si", 0.3333, 0.3333, 0.1093], ["Si", 0.5, 0.6667, 0.1093], ["Si", 0.5, 0.1667, 0.1093], ["Si", 0.6667, 0.5, 0.1093], ["Si", 0.8333, 0.8333, 0.1093], ["Si", 0.6667, 1.0, 0.1093], ["Si", 0.8333, 0.3333, 0.1093], ["Si", 0.0, 0.6667, 0.1093], ["Si", 0.0, 0.1667, 0.1093], ["C", 0.1667, 0.6667, 0.123], ["C", 0.3333, 0.0, 0.123], ["C", 0.1667, 0.1667, 0.123], ["C", 0.3333, 0.5, 0.123], ["C", 0.5, 0.8333, 0.123], ["C", 0.5, 0.3333, 0.123], ["C", 0.6667, 0.6667, 0.123], ["C", 0.8333, 0.0, 0.123], ["C", 0.6667, 0.1667, 0.123], ["C", 0.8333, 0.5, 0.123], ["C", 0.0, 0.8333, 0.123], ["C", 0.0, 0.3333, 0.123], ["Si", 0.1667, 0.6667, 0.1639], ["Si", 0.3333, 0.0, 0.1639], ["Si", 0.1667, 0.1667, 0.1639], ["Si", 0.3333, 0.5, 0.1639], ["Si", 0.5, 0.8333, 0.1639], ["Si", 0.5, 0.3333, 0.1639], ["Si", 0.6667, 0.6667, 0.1639], ["Si", 0.8333, 0.0, 0.1639], ["Si", 0.6667, 0.1667, 0.1639], ["Si", 0.8333, 0.5, 0.1639], ["Si", 0.0, 0.8333, 0.1639], ["Si", 0.0, 0.3333, 0.1639], ["C", 1.0, 0.5, 0.1775], ["C", 0.1667, 0.8333, 0.1775], ["C", 0.0, 0.0, 0.1775], ["C", 0.1667, 0.3333, 0.1775], ["C", 0.3333, 0.6667, 0.1775], ["C", 0.3333, 0.1667, 0.1775], ["C", 0.5, 0.5, 0.1775], ["C", 0.6667, 0.8333, 0.1775], ["C", 0.5, 1.0, 0.1775], ["C", 0.6667, 0.3333, 0.1775], ["C", 0.8333, 0.6667, 0.1775], ["C", 0.8333, 0.1667, 0.1775], ["Si", 1.0, 0.5, 0.2185], ["Si", 0.1667, 0.8333, 0.2185], ["Si", 0.0, 0.0, 0.2185], ["Si", 0.1667, 0.3333, 0.2185], ["Si", 0.3333, 0.6667, 0.2185], ["Si", 0.3333, 0.1667, 0.2185], ["Si", 0.5, 0.5, 0.2185], ["Si", 0.6667, 0.8333, 0.2185], ["Si", 0.5, 1.0, 0.2185], ["Si", 0.6667, 0.3333, 0.2185], ["Si", 0.8333, 0.6667, 0.2185], ["Si", 0.8333, 0.1667, 0.2185], ["C", 0.1667, 0.6667, 0.2322], ["C", 0.3333, 0.0, 0.2322], ["C", 0.1667, 0.1667, 0.2322], ["C", 0.3333, 0.5, 0.2322], ["C", 0.5, 0.8333, 0.2322], ["C", 0.5, 0.3333, 0.2322], ["C", 0.6667, 0.6667, 0.2322], ["C", 0.8333, 0.0, 0.2322], ["C", 0.6667, 0.1667, 0.2322], ["C", 0.8333, 0.5, 0.2322], ["C", 0.0, 0.8333, 0.2322], ["C", 0.0, 0.3333, 0.2322], ["H", 0.1667, 0.6667, 0.2555], ["H", 0.3333, 0.0, 0.2555], ["H", 0.1667, 0.1667, 0.2555], ["H", 0.3333, 0.5, 0.2555], ["H", 0.5, 0.8333, 0.2555], ["H", 0.5, 0.3333, 0.2555], ["H", 0.6667, 0.6667, 0.2555], ["H", 0.8333, 0.0, 0.2555], ["H", 0.6667, 0.1667, 0.2555], ["H", 0.8333, 0.5, 0.2555], ["H", 0.0, 0.8333, 0.2555], ["H", 0.0, 0.3333, 0.2555], ["O", 0.8367, 0.203, 0.8734], ["O", 0.6068, 0.5086, 0.6766], ["O", 0.7083, 0.0778, 0.6797], ["Zr", 0.0715, 0.0492, 0.7071], ["Si", 0.5014, 0.6016, 0.8826], ["Zr", 0.9003, 0.0655, 0.7622], ["N", 0.7475, 0.3802, 0.7859], ["N", 0.2992, 0.4787, 0.7565], ["Si", 0.1611, 0.732, 0.7877], ["O", 0.982, 0.517, 0.6313], ["N", 0.1708, 0.5725, 0.9172], ["O", 0.7908, 0.4341, 0.8587], ["Si", 0.3924, 0.088, 0.712], ["Si", 0.2266, 0.1945, 0.8133], ["N", 0.781, 0.9766, 0.7995], ["N", 0.0313, 0.5009, 0.965], ["O", 0.5249, 0.9949, 0.6321], ["Zr", 0.667, 0.7755, 0.8217], ["O", 0.53, 0.4212, 0.7775], ["N", 0.4316, 0.3385, 0.9167], ["O", 0.537, 0.7043, 0.8551], ["O", 0.5102, 0.3314, 0.8524], ["O", 0.3073, 0.5011, 0.677], ["N", 0.678, 0.8718, 0.962], ["Si", 0.2994, 0.1476, 0.6622], ["O", 0.8942, 0.9181, 0.6795], ["O", 0.3439, 0.8825, 0.9143], ["Si", 0.8395, 0.0169, 0.9502], ["Si", 0.6817, 0.0137, 0.6467], ["Si", 0.914, 0.3995, 0.7931], ["O", 0.6472, 0.35, 0.6337], ["O", 0.9974, 0.006, 0.628], ["O", 0.1357, 0.6723, 0.6781], ["Zr", 0.0163, 0.6361, 0.9359], ["N", 0.2038, 0.3622, 0.9598], ["O", 0.8486, 0.1622, 0.9648], ["Si", 0.3506, 0.3414, 0.9477], ["Zr", 0.9298, 0.6007, 0.6641], ["Si", 0.176, 0.3562, 0.663], ["N", 0.34, 0.1359, 0.8043], ["O", 0.3266, 0.1909, 0.9663], ["O", 0.9763, 0.0046, 0.964], ["Si", 0.892, 0.3621, 0.8582], ["Zr", 0.152, 0.7009, 0.7238], ["Si", 0.1827, 0.5088, 0.9495], ["N", 0.5789, 0.95, 0.8933], ["N", 0.4944, 0.6583, 0.7907], ["N", 0.9358, 0.9193, 0.7412], ["O", 0.8242, 0.6461, 0.9623], ["O", 0.173, 0.1646, 0.8477], ["N", 0.276, 0.7267, 0.7621], ["O", 0.1772, 0.3516, 0.6284], ["O", 0.7867, 0.6445, 0.764], ["Zr", 0.5657, 0.9434, 0.7143], ["Zr", 0.506, 0.624, 0.662], ["O", 0.8969, 0.3085, 0.8243], ["O", 0.5173, 0.7668, 0.7361], ["Si", 0.1199, 0.3858, 0.7459], ["N", 0.6973, 0.8597, 0.6347], ["N", 0.0497, 0.475, 0.7264], ["O", 0.9532, 0.6997, 0.7128], ["O", 0.2608, 0.0962, 0.7274], ["Zr", 0.654, 0.4852, 0.9322], ["Zr", 0.5077, 0.8325, 0.9332], ["N", 0.8049, 0.9481, 0.8575], ["Si", 0.6644, 0.4785, 0.8523], ["Zr", 0.3214, 0.8266, 0.6601], ["Zr", 0.89, 0.2758, 0.706], ["Si", 0.8665, 0.872, 0.6461], ["O", 0.3337, 0.1737, 0.6285], ["O", 0.9881, 0.32, 0.774], ["O", 0.3082, 0.7328, 0.8697], ["O", 0.1903, 0.9891, 0.6746], ["O", 0.491, 0.5152, 0.6274], ["Zr", 0.9185, 0.1074, 0.8301], ["Zr", 0.298, 0.0023, 0.9414], ["O", 0.3323, 0.6588, 0.9651], ["O", 0.5062, 0.8115, 0.6771], ["O", 0.0147, 0.3107, 0.6727], ["O", 0.4798, 0.987, 0.9631], ["O", 0.7766, 0.3979, 0.6833], ["Si", 0.4075, 0.4755, 0.7846], ["N", 0.461, 0.2065, 0.6811], ["N", 0.1438, 0.8268, 0.9618], ["O", 0.306, 0.3702, 0.8099], ["O", 0.033, 0.5664, 0.7972], ["O", 0.0696, 0.1289, 0.7967], ["O", 0.8357, 0.5251, 0.9139], ["O", 0.7608, 0.0995, 0.7349], ["O", 0.3513, 0.6838, 0.6312], ["Si", 0.7575, 0.0239, 0.8844], ["O", 0.4912, 0.4828, 0.9656], ["O", 0.069, 0.7682, 0.7607], ["N", 0.8576, 0.71, 0.6355], ["O", 0.1979, 0.8417, 0.629], ["O", 0.2187, 0.0489, 0.9083], ["Si", 0.357, 0.9976, 0.8218], ["O", 0.8115, 0.15, 0.6291], ["Zr", 0.3357, 0.1853, 0.8758], ["Si", 0.7076, 0.5186, 0.7885], ["Si", 0.3999, 0.6732, 0.7616], ["O", 0.8402, 0.0309, 0.9154], ["O", 0.5272, 0.6691, 0.9152], ["Si", 0.2162, 0.5676, 0.8821], ["O", 0.0606, 0.4714, 0.8655], ["O", 0.2089, 0.2275, 0.6739], ["O", 0.6527, 0.3459, 0.9629], ["O", 0.3222, 0.4947, 0.8798], ["O", 0.6342, 0.5574, 0.8816], ["O", 0.5236, 0.1357, 0.7363], ["N", 0.7093, 0.5901, 0.8221], ["Si", 0.9237, 0.7574, 0.7445], ["Si", 0.6156, 0.3628, 0.6691], ["N", 0.0513, 0.2205, 0.7281], ["Zr", 0.5275, 0.1992, 0.7792], ["Si", 0.4065, 0.9036, 0.8801], ["N", 0.3605, 0.9145, 0.7042], ["N", 0.221, 0.8358, 0.8155], ["O", 0.5174, 0.0489, 0.8045], ["N", 0.3865, 0.0249, 0.8598]]}, "structure_after_r2scan": {"lattice_angstrom": [[9.228, 5.328, 0.0], [-9.228, 5.328, 0.0], [0.0, 0.0, 46.084]], "sites_fractional": [["Si", 0.9971, 0.5016, 0.5959], ["Si", 0.1722, 0.8337, 0.5943], ["Si", 0.0028, 0.0025, 0.5929], ["Si", 0.1689, 0.336, 0.5937], ["Si", 0.3347, 0.6664, 0.5953], ["Si", 0.3335, 0.1672, 0.5936], ["Si", 0.4989, 0.5022, 0.5929], ["Si", 0.6723, 0.8356, 0.5951], ["Si", 0.5042, 0.9997, 0.5949], ["Si", 0.6621, 0.3361, 0.5975], ["Si", 0.8386, 0.6723, 0.5972], ["Si", 0.8324, 0.1661, 0.594], ["C", 0.1666, 0.6644, 0.5813], ["C", 0.3383, 0.0018, 0.5813], ["C", 0.1683, 0.1687, 0.5805], ["C", 0.3331, 0.5019, 0.58], ["C", 0.5032, 0.8338, 0.5816], ["C", 0.4997, 0.3344, 0.5812], ["C", 0.6708, 0.6693, 0.5817], ["C", 0.835, 0.0016, 0.58], ["C", 0.6662, 0.1706, 0.5821], ["C", 0.8303, 0.5011, 0.5828], ["C", 0.0044, 0.8348, 0.5811], ["C", 0.9993, 0.3348, 0.5821], ["Si", 0.1664, 0.6656, 0.5404], ["Si", 0.3346, 0.0002, 0.5401], ["Si", 0.1669, 0.167, 0.5397], ["Si", 0.333, 0.5007, 0.5397], ["Si", 0.5007, 0.8332, 0.5403], ["Si", 0.5004, 0.3334, 0.5402], ["Si", 0.6681, 0.6677, 0.5404], ["Si", 0.8331, 0.9999, 0.5397], ["Si", 0.666, 0.1678, 0.5406], ["Si", 0.8322, 0.5004, 0.541], ["Si", 0.0005, 0.8328, 0.5402], ["Si", 0.9997, 0.3338, 0.5405], ["C", 0.1667, 0.5, 0.5265], ["C", 0.3333, 0.8333, 0.5265], ["C", 0.1667, 1.0, 0.5265], ["C", 0.3333, 0.3333, 0.5265], ["C", 0.5, 0.6667, 0.5265], ["C", 0.5, 0.1667, 0.5265], ["C", 0.6667, 0.5, 0.5265], ["C", 0.8333, 0.8333, 0.5265], ["C", 0.6667, 1.0, 0.5265], ["C", 0.8333, 0.3333, 0.5265], ["C", 0.0, 0.6667, 0.5265], ["C", 0.0, 0.1667, 0.5265], ["Si", 0.1667, 0.5, 0.4854], ["Si", 0.3333, 0.8333, 0.4854], ["Si", 0.1667, 1.0, 0.4854], ["Si", 0.3333, 0.3333, 0.4854], ["Si", 0.5, 0.6667, 0.4854], ["Si", 0.5, 0.1667, 0.4854], ["Si", 0.6667, 0.5, 0.4854], ["Si", 0.8333, 0.8333, 0.4854], ["Si", 0.6667, 1.0, 0.4854], ["Si", 0.8333, 0.3333, 0.4854], ["Si", 0.0, 0.6667, 0.4854], ["Si", 0.0, 0.1667, 0.4854], ["C", 0.1667, 0.6667, 0.4717], ["C", 0.3333, 0.0, 0.4717], ["C", 0.1667, 0.1667, 0.4717], ["C", 0.3333, 0.5, 0.4717], ["C", 0.5, 0.8333, 0.4717], ["C", 0.5, 0.3333, 0.4717], ["C", 0.6667, 0.6667, 0.4717], ["C", 0.8333, 0.0, 0.4717], ["C", 0.6667, 0.1667, 0.4717], ["C", 0.8333, 0.5, 0.4717], ["C", 0.0, 0.8333, 0.4717], ["C", 0.0, 0.3333, 0.4717], ["Si", 0.1667, 0.6667, 0.4307], ["Si", 0.3333, 0.0, 0.4307], ["Si", 0.1667, 0.1667, 0.4307], ["Si", 0.3333, 0.5, 0.4307], ["Si", 0.5, 0.8333, 0.4307], ["Si", 0.5, 0.3333, 0.4307], ["Si", 0.6667, 0.6667, 0.4307], ["Si", 0.8333, 0.0, 0.4307], ["Si", 0.6667, 0.1667, 0.4307], ["Si", 0.8333, 0.5, 0.4307], ["Si", 0.0, 0.8333, 0.4307], ["Si", 0.0, 0.3333, 0.4307], ["C", 1.0, 0.5, 0.4172], ["C", 0.1667, 0.8333, 0.4172], ["C", 0.0, 0.0, 0.4172], ["C", 0.1667, 0.3333, 0.4172], ["C", 0.3333, 0.6667, 0.4172], ["C", 0.3333, 0.1667, 0.4172], ["C", 0.5, 0.5, 0.4172], ["C", 0.6667, 0.8333, 0.4172], ["C", 0.5, 1.0, 0.4172], ["C", 0.6667, 0.3333, 0.4172], ["C", 0.8333, 0.6667, 0.4172], ["C", 0.8333, 0.1667, 0.4172], ["Si", 1.0, 0.5, 0.3761], ["Si", 0.1667, 0.8333, 0.3761], ["Si", 0.0, 0.0, 0.3761], ["Si", 0.1667, 0.3333, 0.3761], ["Si", 0.3333, 0.6667, 0.3761], ["Si", 0.3333, 0.1667, 0.3761], ["Si", 0.5, 0.5, 0.3761], ["Si", 0.6667, 0.8333, 0.3761], ["Si", 0.5, 1.0, 0.3761], ["Si", 0.6667, 0.3333, 0.3761], ["Si", 0.8333, 0.6667, 0.3761], ["Si", 0.8333, 0.1667, 0.3761], ["C", 0.1667, 0.6667, 0.3624], ["C", 0.3333, 0.0, 0.3624], ["C", 0.1667, 0.1667, 0.3624], ["C", 0.3333, 0.5, 0.3624], ["C", 0.5, 0.8333, 0.3624], ["C", 0.5, 0.3333, 0.3624], ["C", 0.6667, 0.6667, 0.3624], ["C", 0.8333, 0.0, 0.3624], ["C", 0.6667, 0.1667, 0.3624], ["C", 0.8333, 0.5, 0.3624], ["C", 0.0, 0.8333, 0.3624], ["C", 0.0, 0.3333, 0.3624], ["H", 0.1667, 0.6667, 0.3392], ["H", 0.3333, 0.0, 0.3392], ["H", 0.1667, 0.1667, 0.3392], ["H", 0.3333, 0.5, 0.3392], ["H", 0.5, 0.8333, 0.3392], ["H", 0.5, 0.3333, 0.3392], ["H", 0.6667, 0.6667, 0.3392], ["H", 0.8333, 0.0, 0.3392], ["H", 0.6667, 0.1667, 0.3392], ["H", 0.8333, 0.5, 0.3392], ["H", 0.0, 0.8333, 0.3392], ["H", 0.0, 0.3333, 0.3392], ["Si", 0.0015, 0.4972, 0.0012], ["Si", 0.159, 0.828, 0.999], ["Si", 0.9942, 0.997, 1.0], ["Si", 0.1688, 0.3326, 0.9991], ["Si", 0.3326, 0.6655, 0.0013], ["Si", 0.3313, 0.1685, 0.0027], ["Si", 0.4986, 0.4977, 0.0015], ["Si", 0.6665, 0.8362, 0.9994], ["Si", 0.498, 0.9974, 0.9986], ["Si", 0.6647, 0.3332, 0.998], ["Si", 0.8309, 0.6618, 0.9979], ["Si", 0.8343, 0.1657, 0.0], ["C", 0.167, 0.667, 0.0143], ["C", 0.3307, 0.9988, 0.0124], ["C", 0.1626, 0.1646, 0.0135], ["C", 0.3326, 0.4988, 0.0142], ["C", 0.4985, 0.8324, 0.0133], ["C", 0.5, 0.3326, 0.0146], ["C", 0.666, 0.6662, 0.0122], ["C", 0.8315, 0.9992, 0.0147], ["C", 0.6654, 0.1659, 0.0118], ["C", 0.8326, 0.4975, 0.0129], ["C", 0.9949, 0.8305, 0.0129], ["C", 0.0013, 0.3304, 0.0136], ["Si", 0.1668, 0.6672, 0.0548], ["Si", 0.3328, 0.9993, 0.0542], ["Si", 0.1651, 0.1665, 0.0547], ["Si", 0.3328, 0.4996, 0.0549], ["Si", 0.4999, 0.8334, 0.0545], ["Si", 0.5006, 0.3333, 0.055], ["Si", 0.6671, 0.667, 0.0541], ["Si", 0.8329, 0.9996, 0.0549], ["Si", 0.6664, 0.1667, 0.0538], ["Si", 0.833, 0.4995, 0.0541], ["Si", 0.9985, 0.8323, 0.0541], ["Si", 0.0006, 0.3324, 0.0546], ["C", 0.1667, 0.5, 0.0682], ["C", 0.3333, 0.8333, 0.0682], ["C", 0.1667, 1.0, 0.0682], ["C", 0.3333, 0.3333, 0.0682], ["C", 0.5, 0.6667, 0.0682], ["C", 0.5, 0.1667, 0.0682], ["C", 0.6667, 0.5, 0.0682], ["C", 0.8333, 0.8333, 0.0682], ["C", 0.6667, 1.0, 0.0682], ["C", 0.8333, 0.3333, 0.0682], ["C", 0.0, 0.6667, 0.0682], ["C", 0.0, 0.1667, 0.0682], ["Si", 0.1667, 0.5, 0.1093], ["Si", 0.3333, 0.8333, 0.1093], ["Si", 0.1667, 1.0, 0.1093], ["Si", 0.3333, 0.3333, 0.1093], ["Si", 0.5, 0.6667, 0.1093], ["Si", 0.5, 0.1667, 0.1093], ["Si", 0.6667, 0.5, 0.1093], ["Si", 0.8333, 0.8333, 0.1093], ["Si", 0.6667, 1.0, 0.1093], ["Si", 0.8333, 0.3333, 0.1093], ["Si", 0.0, 0.6667, 0.1093], ["Si", 0.0, 0.1667, 0.1093], ["C", 0.1667, 0.6667, 0.123], ["C", 0.3333, 0.0, 0.123], ["C", 0.1667, 0.1667, 0.123], ["C", 0.3333, 0.5, 0.123], ["C", 0.5, 0.8333, 0.123], ["C", 0.5, 0.3333, 0.123], ["C", 0.6667, 0.6667, 0.123], ["C", 0.8333, 0.0, 0.123], ["C", 0.6667, 0.1667, 0.123], ["C", 0.8333, 0.5, 0.123], ["C", 0.0, 0.8333, 0.123], ["C", 0.0, 0.3333, 0.123], ["Si", 0.1667, 0.6667, 0.1639], ["Si", 0.3333, 0.0, 0.1639], ["Si", 0.1667, 0.1667, 0.1639], ["Si", 0.3333, 0.5, 0.1639], ["Si", 0.5, 0.8333, 0.1639], ["Si", 0.5, 0.3333, 0.1639], ["Si", 0.6667, 0.6667, 0.1639], ["Si", 0.8333, 0.0, 0.1639], ["Si", 0.6667, 0.1667, 0.1639], ["Si", 0.8333, 0.5, 0.1639], ["Si", 0.0, 0.8333, 0.1639], ["Si", 0.0, 0.3333, 0.1639], ["C", 1.0, 0.5, 0.1775], ["C", 0.1667, 0.8333, 0.1775], ["C", 0.0, 0.0, 0.1775], ["C", 0.1667, 0.3333, 0.1775], ["C", 0.3333, 0.6667, 0.1775], ["C", 0.3333, 0.1667, 0.1775], ["C", 0.5, 0.5, 0.1775], ["C", 0.6667, 0.8333, 0.1775], ["C", 0.5, 1.0, 0.1775], ["C", 0.6667, 0.3333, 0.1775], ["C", 0.8333, 0.6667, 0.1775], ["C", 0.8333, 0.1667, 0.1775], ["Si", 1.0, 0.5, 0.2185], ["Si", 0.1667, 0.8333, 0.2185], ["Si", 0.0, 0.0, 0.2185], ["Si", 0.1667, 0.3333, 0.2185], ["Si", 0.3333, 0.6667, 0.2185], ["Si", 0.3333, 0.1667, 0.2185], ["Si", 0.5, 0.5, 0.2185], ["Si", 0.6667, 0.8333, 0.2185], ["Si", 0.5, 1.0, 0.2185], ["Si", 0.6667, 0.3333, 0.2185], ["Si", 0.8333, 0.6667, 0.2185], ["Si", 0.8333, 0.1667, 0.2185], ["C", 0.1667, 0.6667, 0.2322], ["C", 0.3333, 0.0, 0.2322], ["C", 0.1667, 0.1667, 0.2322], ["C", 0.3333, 0.5, 0.2322], ["C", 0.5, 0.8333, 0.2322], ["C", 0.5, 0.3333, 0.2322], ["C", 0.6667, 0.6667, 0.2322], ["C", 0.8333, 0.0, 0.2322], ["C", 0.6667, 0.1667, 0.2322], ["C", 0.8333, 0.5, 0.2322], ["C", 0.0, 0.8333, 0.2322], ["C", 0.0, 0.3333, 0.2322], ["H", 0.1667, 0.6667, 0.2555], ["H", 0.3333, 0.0, 0.2555], ["H", 0.1667, 0.1667, 0.2555], ["H", 0.3333, 0.5, 0.2555], ["H", 0.5, 0.8333, 0.2555], ["H", 0.5, 0.3333, 0.2555], ["H", 0.6667, 0.6667, 0.2555], ["H", 0.8333, 0.0, 0.2555], ["H", 0.6667, 0.1667, 0.2555], ["H", 0.8333, 0.5, 0.2555], ["H", 0.0, 0.8333, 0.2555], ["H", 0.0, 0.3333, 0.2555], ["O", 0.8297, 0.1805, 0.873], ["O", 0.6065, 0.4915, 0.6769], ["O", 0.7019, 0.0605, 0.6797], ["Zr", 0.0706, 0.0289, 0.7075], ["Si", 0.4959, 0.5822, 0.8831], ["Zr", 0.8961, 0.0422, 0.7624], ["N", 0.743, 0.3578, 0.7861], ["N", 0.2942, 0.4564, 0.7566], ["Si", 0.1568, 0.7082, 0.7879], ["O", 0.9791, 0.5077, 0.6312], ["N", 0.162, 0.5572, 0.9169], ["O", 0.7848, 0.4112, 0.859], ["Si", 0.392, 0.0692, 0.7122], ["Si", 0.2205, 0.1726, 0.8132], ["N", 0.7787, 0.9518, 0.7999], ["N", 0.029, 0.4963, 0.9649], ["O", 0.5227, 0.9861, 0.6321], ["Zr", 0.6619, 0.7518, 0.822], ["O", 0.5244, 0.3969, 0.7779], ["N", 0.4283, 0.3292, 0.9169], ["O", 0.5297, 0.682, 0.8551], ["O", 0.5049, 0.313, 0.8528], ["O", 0.3047, 0.4838, 0.677], ["N", 0.6762, 0.8636, 0.9624], ["Si", 0.2986, 0.1318, 0.6624], ["O", 0.8915, 0.902, 0.6797], ["O", 0.338, 0.8655, 0.9147], ["Si", 0.8363, 0.0085, 0.9506], ["Si", 0.6803, 0.0053, 0.6463], ["Si", 0.9097, 0.3766, 0.7931], ["O", 0.6468, 0.3394, 0.6336], ["O", 0.9944, 0.9973, 0.6282], ["O", 0.13, 0.657, 0.6781], ["Zr", 0.0133, 0.6308, 0.9358], ["N", 0.2012, 0.3549, 0.96], ["O", 0.8459, 0.1551, 0.9646], ["Si", 0.3469, 0.3324, 0.9479], ["Zr", 0.9235, 0.5861, 0.6642], ["Si", 0.1735, 0.3378, 0.6631], ["N", 0.3343, 0.1137, 0.8048], ["O", 0.3236, 0.1824, 0.9664], ["O", 0.9749, 1.0, 0.9642], ["Si", 0.887, 0.3401, 0.858], ["Zr", 0.1458, 0.6764, 0.7241], ["Si", 0.178, 0.4999, 0.9494], ["N", 0.5714, 0.9309, 0.893], ["N", 0.4911, 0.6351, 0.7906], ["N", 0.9346, 0.8977, 0.7414], ["O", 0.8247, 0.6421, 0.9623], ["O", 0.1647, 0.1423, 0.8476], ["N", 0.2718, 0.7046, 0.762], ["O", 0.1768, 0.3401, 0.6285], ["O", 0.7797, 0.6209, 0.7641], ["Zr", 0.5621, 0.9206, 0.7145], ["Zr", 0.5047, 0.608, 0.6632], ["O", 0.8925, 0.2859, 0.8242], ["O", 0.5129, 0.7431, 0.7361], ["Si", 0.1148, 0.3624, 0.7459], ["N", 0.6966, 0.8532, 0.6344], ["N", 0.047, 0.4524, 0.7259], ["O", 0.9472, 0.6769, 0.7131], ["O", 0.261, 0.0783, 0.7278], ["Zr", 0.651, 0.4797, 0.9322], ["Zr", 0.5079, 0.8207, 0.9334], ["N", 0.7988, 0.9258, 0.8581], ["Si", 0.6602, 0.4586, 0.8527], ["Zr", 0.3159, 0.811, 0.6599], ["Zr", 0.8856, 0.2532, 0.7059], ["Si", 0.8638, 0.8611, 0.646], ["O", 0.3324, 0.164, 0.6288], ["O", 0.981, 0.2961, 0.7736], ["O", 0.3002, 0.714, 0.8697], ["O", 0.1901, 0.9725, 0.6747], ["O", 0.4917, 0.5078, 0.6277], ["Zr", 0.9136, 0.0839, 0.8307], ["Zr", 0.2998, 0.9935, 0.9417], ["O", 0.3297, 0.652, 0.9646], ["O", 0.501, 0.7909, 0.6774], ["O", 0.0115, 0.2896, 0.6728], ["O", 0.4806, 0.9816, 0.963], ["O", 0.7747, 0.3794, 0.6831], ["Si", 0.4022, 0.4524, 0.7847], ["N", 0.4599, 0.1881, 0.6811], ["N", 0.1429, 0.8211, 0.9619], ["O", 0.3002, 0.3482, 0.8101], ["O", 0.0305, 0.542, 0.7974], ["O", 0.0646, 0.106, 0.7965], ["O", 0.8332, 0.5209, 0.9138], ["O", 0.7581, 0.0748, 0.7346], ["O", 0.3465, 0.6737, 0.6309], ["Si", 0.7503, 0.0034, 0.8845], ["O", 0.4876, 0.4751, 0.9655], ["O", 0.062, 0.7411, 0.761], ["N", 0.854, 0.6997, 0.6353], ["O", 0.1985, 0.8351, 0.6288], ["O", 0.2171, 0.0365, 0.9087], ["Si", 0.3487, 0.9749, 0.8221], ["O", 0.8087, 0.1437, 0.629], ["Zr", 0.3289, 0.1673, 0.8757], ["Si", 0.7019, 0.4952, 0.7887], ["Si", 0.3957, 0.6504, 0.7617], ["O", 0.8325, 0.0149, 0.9157], ["O", 0.5269, 0.6547, 0.9154], ["Si", 0.2093, 0.5495, 0.8823], ["O", 0.0556, 0.4492, 0.8653], ["O", 0.207, 0.2102, 0.674], ["O", 0.6524, 0.3408, 0.9629], ["O", 0.316, 0.4773, 0.8808], ["O", 0.6309, 0.5402, 0.8817], ["O", 0.5237, 0.1159, 0.7364], ["N", 0.704, 0.5673, 0.8223], ["Si", 0.9186, 0.7342, 0.7449], ["Si", 0.6142, 0.3448, 0.6693], ["N", 0.0474, 0.1974, 0.7282], ["Zr", 0.5225, 0.1756, 0.7795], ["Si", 0.3979, 0.8839, 0.8804], ["N", 0.3591, 0.8963, 0.7043], ["N", 0.2144, 0.8127, 0.8156], ["O", 0.5095, 0.0248, 0.8049], ["N", 0.3765, 0.0047, 0.8601]]}, "definitions": "The barrier for holes is the channel's valence edge less the insulator's, and that for electrons is the insulator's conduction edge less the channel's. By our own rule, the glass's valence edge passes over one filled level for every 20 anions, which in oxides usually puts it 0.2 to 0.7 eV under the highest, and with nitrogen can put it further. Its conduction edge passes over up to as many empty levels that are spread over fewer than ten atoms.", "notes_on_the_results": {"known_limit": "Against 12 measured cases on GaN and SiC, ten of this method's conduction edges were within about 0.8 eV, as often high as low. MgO's was about 3 eV too low, and that of an oxide of Al and Ti 1.5 eV too high. So a change in the barrier for electrons between insulators was no better than predicting none. "}, "run_times": ["r²SCAN and HSE06 on the channel's crystal (8 atoms): 8 s on 16 vCPUs (Intel Xeon).", "melt, quench and vibrations of the glass with PET-MAD, 6 runs (115 atoms): 2,678 to 3,221 s each on 4 vCPUs (AMD EPYC).", "r²SCAN relaxation of the glass in the DFT code, 6 runs (115 atoms): 115 to 345 s each on 16 vCPUs (AMD EPYC).", "levels of the glass in the DFT code, once with HSE06 and twice with dielectric-dependent PBE0, 6 runs (115 atoms): 220 to 554 s each on 16 vCPUs (AMD EPYC, Intel Xeon).", "melt and quench of the insulator on the channel with PET-MAD, 10 runs (288 atoms): 676 to 1,697 s each on 16 vCPUs (AMD EPYC, Intel Xeon).", "r²SCAN relaxation of the stack in the DFT code, 10 runs (384 atoms): 185 to 578 s each on 16 vCPUs (AMD EPYC, Intel Xeon)."]}